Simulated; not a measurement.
{"formula": "CePuCl5", "space_group": "P2_1/m", "property": "refractive index and optical absorption", "method": {"name": "r²SCAN+rVV10 by independent particles, moved to HSE06's gap, without excitons, local fields, phonons or spin–orbit coupling", "program": "dft"}, "notes": ["Coordinates of k are in the reciprocal axes of the conventional cell.", "The remaining notes are on the crystal's structure and ground state.", "r²SCAN leaves the 4f electron of trivalent Ce at the Fermi level, which can make an insulator a metal. A partly filled 4f shell has several states in r²SCAN, and a calculation can end in one that is up to 0.1 eV per atom above the lowest.", "A partly filled 5f shell has several states in r²SCAN, and a calculation can end in one that is up to 0.1 eV per atom above the lowest, with another gap and another ranking of the magnetic orders.", "r²SCAN puts the filled 5f levels of plutonium too high and the empty ones too low, so the real gap may be much wider than r²SCAN's, as it was by 1.5 to 2 eV in our tests of three dioxides.", "r²SCAN+rVV10 can choose the wrong magnetic order, or give one to a crystal that really has none."], "caution": "Some of these results are doubtful; see the notes after them.", "structure": {"cell": {"a": 7.285, "b": 4.087, "c": 12.669, "beta": 87.52}, "sites": [["Ce", "2e", 0.067, 0.25, 0.159], ["Pu", "2e", 0.561, 0.25, 0.6576], ["Cl", "2e", 0.1758, 0.25, 0.772], ["Cl", "2e", 0.1537, 0.25, 0.3755], ["Cl", "2e", 0.4528, 0.25, 0.1784], ["Cl", "2e", 0.6569, 0.25, 0.4327], ["Cl", "2e", 0.8099, 0.25, 0.9853]], "relaxed_in": "r²SCAN+rVV10", "starting_structure": "a calculated one from the Alexandria database"}, "values": {"refractive_index_at_589_nm": null, "onset_of_direct_absorption_at_1_per_μm_eV": null}, "ground_state": {"method": "r²SCAN+rVV10", "program": "dft", "energy_above_hull_meV_per_atom": 34, "magnetic_order": "ferromagnetic"}, "notes_on_the_results": {"notes": ["The unshifted direct gap is under 0.15 eV. The dipoles grow as one over that gap, and a shift doesn't shrink them, so the absorption near the edge can be far too high. So none of the figures in these notes is given as a value.", "Optical spectrum by independent particles, in the DFT code with r²SCAN+rVV10, without excitons, local fields, phonons or spin–orbit coupling. Every transition is moved up by 0.73 eV, which makes the least direct gap 0.81 eV, as in HSE06. The band gap in HSE06 is 0.78 eV, and without phonons nothing is absorbed between the two.", "The transition across r²SCAN+rVV10's least direct gap, at the zone-boundary point k = (0.5, 0, 0), is weak: its Kane energy 2|p|²/m is 0.02 eV, as a mean over polarisations. No transition at that point up to 3.0 eV higher has a mean Kane energy of 1 eV.", "Averaged over polarisations, absorption reaches 1 per μm (10⁴ cm⁻¹) at 0.82 eV, which is 0.04 eV above the band gap of 0.78 eV, and 10 per μm at 0.91 eV. At 589 nm (2.10 eV) it is 4.5 per μm.", "Some polarisation reaches 1 per μm at 0.81 eV, and at 0.90 eV all of them do, a spread of 0.09 eV. The first polarisation lies at 42° from a and the last along b, 90° apart.", "Up to 8 eV, the mean ε₂, smoothed by 0.1 eV, has peaks of 7.2 at 1.0 eV, 1.4 at 3.2 eV and 1.0 at 4.1 eV.", "With the ions held, the mean permittivity is 6.48 in the static limit, for a long-wave index of 2.55 and a birefringence of 0.901. At 589 nm the mean refractive index is 1.74 (1.07 at 40° from a, 1.87 at 42° from c and 2.13 along b), with a birefringence of 1.052. That photon's energy lies above the direct gap, so the index there is the real part of a complex one, and can change fast with the wavelength. The mean index rises by 0.0883 from 656 to 486 nm, for an Abbe number of 8.6, which doesn't count, since the crystal absorbs at or near those wavelengths.", "Sunlight (AM1.5G) offers 55.5 mA/cm² above the band gap of 0.78 eV, of which a film 500 nm thick on a mirror, with no reflection at its front, absorbs 53.0. With only the radiative loss of a perfect absorber with that gap, the film's efficiency would be 24.5%.", "The shift exceeds the gap that it corrects, so the strength of the absorption near the edge is uncertain. In a magnet one shift for all transitions is crude, and those within an ion's own shell, which colour many such crystals, are missing. With Pu, spin–orbit coupling could lower the edge by anything from almost nothing to about 1.2 eV, and no value from this spectrum is corrected for that. If p, d or f levels of Pu form a band edge, spin–orbit coupling mixes them, which can brighten a weak or forbidden transition, though not one that parity forbids, and can shrink the spread between polarisations. r²SCAN+rVV10 misplaces the f levels of Ce and Pu, so the transitions from or to them are unreliable.", "The remaining notes are on the crystal's structure and ground state.", "The crystal's strongest bonds, judged by their lengths, formed layers before its relaxation, and now form a three-dimensional network.", "The ground state's moments on plutonium are the spins alone, without the orbital moments that spin–orbit coupling brings. The real moments on plutonium, and their order, may be quite different, or they may vanish."], "on_the_method": {"known_error": "Our tests don't cover a spectrum that fails its checks."}}, "run_times": {"this_property": ["HSE06 single point with band energies, 3 runs (14 atoms, 30 k-points, spin-polarised): from 16 min (bands at 7 k-points) to 69 min (bands at 6 k-points) on 16 vCPUs (Intel Xeon), summing to 1.7 h.", "PBEsol+U single point, 2 runs (14 atoms, 6 k-points, spin-polarised): 29 s to 2.5 min each on 4 vCPUs (Intel Xeon).", "PBEsol+U search for the lowest filling of the orbitals (14 atoms, 6 k-points, spin-polarised, light settings): 5.8 min on 4 vCPUs (Intel Xeon).", "r²SCAN+rVV10 single point with independent-particle optics, 2 runs (14 atoms, 120 k-points, spin-polarised): 8.0 min (1 k-point for the optics, 67 empty bands) and 25 min (116 empty bands, k·p interpolation between the k-points) on 16 vCPUs (Intel Xeon).", "Together these used 37 vCPU-hours."]}}